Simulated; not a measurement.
{"formula": "Rb2Li2PaSe4", "space_group": "C2/m", "property": "Bader charges", "method": {"name": "r²SCAN+rVV10, with Bader's analysis of the density", "program": "our DFT code", "known_error": "In our tests on over 100 crystals, our DFT code's and VASP's mean charges of an element differed by 0.01 e in the median, and by about 0.3 e at most, in perchlorates, where our DFT code's match a calculation with all the electrons."}, "notes": ["Sites are numbered by element in the order of the structure's list, and are given only where an element's atoms differ by 0.05 e or more.", "A Bader charge is not an oxidation state: in a salt it's usually smaller, and in an alloy it also counts how the atoms share the space.", "Our own script averages the atoms' charges, and gives any maximum of the density on a bond between two like atoms of a non-metal or metalloid to those atoms.", "The values leave out spin–orbit coupling.", "The remaining notes are on the crystal's structure and ground state.", "Few compounds of Pa have been made, so a missing competing phase is likelier than usual.", "A partly filled 5f shell has several states in r²SCAN, and a calculation can end in one that is up to 0.1 eV per atom above the lowest, with another gap and another ranking of the magnetic orders.", "r²SCAN puts the filled 5f levels of protactinium too high and the empty ones too low, so the real gap may be much wider than r²SCAN's.", "With spin–orbit coupling a gap in r²SCAN+rVV10 is usually too narrow, so it needn't be nearer the real one than the gap without.", "r²SCAN+rVV10 can choose the wrong magnetic order, or give one to a crystal that really has none."], "caution": "The crystal's structure or ground state is in some doubt; see the notes after the results.", "structure": {"cell": {"a": 15.538, "b": 4.29, "c": 7.916, "beta": 109.75}, "sites": [["Rb", "4i", 0.1383, 0, 0.5637], ["Li", "4i", 0.3179, 0, 0.0118], ["Pa", "2a", 0, 0, 0], ["Se", "4i", 0.1946, 0, 0.1663], ["Se", "4i", 0.4828, 0, 0.2325]], "relaxed_in": "r²SCAN+rVV10", "starting_structure": "a calculated one from the Alexandria database"}, "values": {"mean_charges_e": {"Rb": 0.8, "Li": 0.87, "Pa": 2.1, "Se": -1.36}, "charges_of_unlike_sites_e": {"Se1": -1.44, "Se2": -1.28}, "mean_basin_volumes_Å3": {"Rb": 28.8, "Li": 3.6, "Pa": 21.6, "Se": 40.4}}, "ground_state": {"method": "r²SCAN+rVV10", "program": "our DFT code", "energy_above_hull_meV_per_atom": 0, "magnetic_order": "antiferromagnetic"}, "notes_on_the_results": {"notes": ["The remaining notes are on the crystal's structure and ground state.", "The ground state's moments on protactinium are the spins alone, without the orbital moments that spin–orbit coupling brings. The real moments on protactinium, and their order, may be quite different, or they may vanish."]}, "run_times": {"this_property": ["Our DFT code, r²SCAN+rVV10 single point with Bader charges (18 atoms, 80 k-points, spin-polarised): 93 s on 16 vCPUs (Intel Xeon)."]}}